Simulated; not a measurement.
{"fragment": "SiH3SiH2SiH2", "formula": "Si3H7", "covered_by": "iPr-amd*, 2 in the cell, or 1.3 a nm²", "abbreviations": {"iPr-amd": "N,N'-diisopropylacetamidinate, C8H17N2"}, "face": "NiSi(111)", "about": "Part of a network of reactions for the thermal atomic layer deposition of NiSi on itself. The slab was cut from the crystal at rev-vdW-DF2's lattice (a = 5.156, b = 3.364, c = 5.600 Å), and is 8.2 Å thick, with its lowest 57% of atoms held and Ni and Si outermost. In rev-vdW-DF2 it had the lowest surface energy, by only 1 to 3%, of 39 endings of 9 low-index faces that aren't polar, each in its smallest cell, at chemical potentials midway between those of the film's equilibria with its two neighbouring solids. In rev-vdW-DF2's tests of this slab with Cl, CO and an adatom, a finer k-mesh than the energies' moved an energy of adsorption by up to 0.01 eV (0.8%), a wider cell (where the site was the same) by 0.009 eV (0.7%), and more held layers by 0.03 eV (2.3%), where the percentages are of those energies' mean size.", "method": "Plane-wave PAW DFT in our DFT code. rev-vdW-DF2 made the structures and vibrations, from starts that learned potentials proposed, and r²SCAN+rVV10, optB88-vdW and RPBE are single points on those structures. optB88-vdW is close kin to rev-vdW-DF2, so their agreement shows little. RPBE has no dispersion, so it binds large fragments too weakly, to the slab and to each other. A star marks what is adsorbed. Energies are electronic, with no zero-point energy unless they say so. PET-MAD ran with D3 dispersion. The slab is Ni56Si64, with its lowest 68 atoms held, in a cell of 1.54 nm² by 25 Å, with a dipole correction. Its k-mesh is 2×2 shifted for structures and 3×3 shifted for energies, which are extrapolated from a Gaussian smearing of 0.2 eV. Each energy had a search for lower electronic states. rev-vdW-DF2's also tested for a magnet, and the other methods have spin only where it found one. In a bond or a structure the slab's atoms are marked (s) and the layer's (l), and z is from the slab's highest atom under the layer alone. Atoms count as bonded within 1.22 times the sum of their covalent radii plus 0.1 Å, and hollows of different stacking aren't told apart. Wavenumbers are with the slab held still, so by the reduced mass the stretch of a bond to one of its atoms is too low, by up to about half where that atom is much the lighter. The layer is held still too, so the stretch of a heavy atom's bond to one of its light atoms can be several times too low. The layer's copies are spectators, and whatever the equation names is added to them. Every structure has that same count, which stay whole on the slab but are arranged anew, and its energy is taken against the layer alone, as its own search arranged it, which needn't be the lowest way. What is added can squeeze the spectators into the rest of a small cell, which can cost more than on a wide face at this coverage. Only a metal atom that is added, bare or in a complex, may bond to spectators, and not if one of its ligands is their like. Any other bond to one counts as another species, and so as another step. Whether such a layer would form, or last at a process's temperature, isn't tested here.", "the_layer_alone_in_rev-vdW-DF2": {"copies_by_their_bonds": {"N to 1 Ni; N to 1 Si": 2}}, "known_errors": ["Against 9 binding energies of H, O and small molecules on Ru, Rh and Ir, derived from measurements, the mean absolute error was 0.33 eV (29% of the mean size) in rev-vdW-DF2, 0.49 (43%) in r²SCAN+rVV10, 0.33 (29%) in optB88-vdW and 0.29 (25%) in RPBE. In rev-vdW-DF2, all of them were too strong. RPBE's error is mostly that of NH₃ and two alkanes, which it binds too weakly or not at all. In rev-vdW-DF2, 7 differences between them of over 0.2 eV (0.61 on average) were 25% off, and 100% had the right sign. So rev-vdW-DF2 missed our pass mark (0.2 eV and 25%, with differences under 50% off and 85% right in sign). Trends between faces are barely tested. No measured case had a halogen, a precursor or a large ligand, or was on Mo or a compound.", "That check is of clean faces. Among spectators only two values were checked, water's binding among O on Ru and CO's barrier to burning among O on Rh (with 0.44 of a layer, against the measured 0.5), and the mean absolute error was 0.18 eV (20% of the mean size) in rev-vdW-DF2, 0.33 (37%) in r²SCAN+rVV10, 0.18 (21%) in optB88-vdW and 0.27 (30%) in RPBE. These are too few for a pass.", "A lower arrangement may exist. A fragment that is no step's reactant has seldom had such a start.", "Of 161 random states and tops on covered faces, a search twice as long from another seed found one lower by over 0.1 eV for 29 (18%), by 1.12 eV at most, and only a higher one for 25. It found one for 1 of the 2 that had none.", "In 14 random cases with no spin in the narrower cells, VASP's r²SCAN+rVV10 gave the saddles' heights over their two ends within 0.008 eV of this program's on average (1.0% of their mean size), and 0.04 eV at worst."], "search": "The learned potential PET-MAD relaxed 64 starts, and then 32 changes to the lowest. Some were set aside, as it broke up (3 starts); a spectator broke up (1 start). Another learned potential relaxed the lowest again. DFT relaxed 4 of the proposed structures.", "reaction": "3 SiH4(g) → SiH3SiH2SiH2* + 2.5 H2(g)", "its_energy_eV": {"covered": {"rev-vdW-DF2": -0.97, "r²SCAN+rVV10": -1.17, "optB88-vdW": -0.98, "RPBE": 0.82, "range": "1.99 eV, 202% of their mean size (0.20 eV without RPBE)", "signs": "differ, but only by RPBE's"}, "clean": {"rev-vdW-DF2": -1.06, "r²SCAN+rVV10": -1.17, "optB88-vdW": -1.0, "RPBE": -0.12}}, "rise_from_the_clean_face_eV": {"rev-vdW-DF2": 0.09, "r²SCAN+rVV10": 0.0, "optB88-vdW": 0.02, "RPBE": 0.94, "range": "0.94 eV, 358% of their mean size (0.09 eV without RPBE)", "signs": "too near zero to tell"}, "in_rev-vdW-DF2": {"bonded": "Si to 1 Ni and 1 Si; H to 1 Ni", "bonded_on_the_clean_face": "Si to 1 Ni and 1 Si; H to 1 Ni", "bonds_to_the_slab_Å": {"Si1–Si(s)": [2.3], "Si1–Ni(s)": [2.58], "H3–Ni(s)": [1.77]}, "own_bonds_Å": {"Si1–H2": 1.5, "Si1–H3": 1.58, "Si1–Si4": 2.35, "Si4–H5": 1.49, "Si4–H6": 1.51, "Si4–Si7": 2.36, "Si7–H8": 1.49, "Si7–H9": 1.49, "Si7–H10": 1.5}, "bader_charge_e": -0.15, "bader_charges_e": {"Si1": 1.09, "Si4": 1.26, "Si7": 1.94}, "work_function_eV": {"the_layer_alone": 3.34, "with_it": 3.42}, "wavenumbers_cm-1": "45 72 78 119 140 184 244 275 369 381 406 447 480 494 599 660 678 730 832 881 898 916 966 1651 2077 2103 2116 2137 2159 2166", "to_the_nearest_spectators_Å": ["H5–H(l) 1.99", "Si1–H(l) 2.85"], "structure_Å": "Si1 0.00 0.00 1.98; H2 1.11 -0.61 2.78; H3 -0.89 -1.25 1.61; Si4 -1.24 1.56 3.23; H5 -2.58 1.70 2.58; H6 -1.48 1.08 4.64; Si7 -0.26 3.70 3.35; H8 -1.32 4.75 3.48; H9 0.60 4.01 2.17; H10 0.59 3.77 4.59; Ni(s) -0.65 -1.30 -0.15; Si(s) 0.67 0.71 -0.11; H(l) -4.21 0.79 3.27; H(l) 1.93 1.52 3.42"}, "notes": ["Some of the clean face's values are from a cell of another width."], "run_times": ["a search for a fragment's layers with the learned potential PET-MAD (228 atoms): 4,192 s on 16 vCPUs (AMD EPYC).", "anneals by molecular dynamics, and relaxations with a learned potential, and not DFT (174 atoms): 88 s on one shared H100.", "relaxations with a learned potential, and not DFT, 2 runs (174 to 184 atoms): 2 to 4 s each on one shared H100.", "rev-vdW-DF2 relaxation of a slab in our DFT code, 8 runs (174 to 184 atoms): 174 to 653 s each on 16 vCPUs (AMD EPYC, Intel Xeon).", "rev-vdW-DF2 single point on a slab in our DFT code, with a search for lower electronic states, 4 runs (174 to 184 atoms): 63 to 1,971 s each on 16 vCPUs (AMD EPYC, Intel Xeon).", "a search for a fragment's poses with the learned potential PET-MAD (130 atoms): 1,501 s on 16 vCPUs (Intel Xeon).", "a search for a fragment's poses among spectators with the learned potential PET-MAD (184 atoms): 1,539 s on 16 vCPUs (Intel Xeon).", "r²SCAN+rVV10 single point on a slab in our DFT code, with a search for lower electronic states, 2 runs (174 to 184 atoms): 299 to 968 s each on 16 vCPUs (AMD EPYC, Intel Xeon).", "optB88-vdW single point on a slab in our DFT code, with a search for lower electronic states, 2 runs (174 to 184 atoms): 96 to 195 s each on 16 vCPUs (AMD EPYC).", "RPBE single point on a slab in our DFT code, with a search for lower electronic states, 2 runs (174 to 184 atoms): 83 to 218 s each on 16 vCPUs (AMD EPYC, Intel Xeon).", "rev-vdW-DF2 force constants of an adsorbate by finite differences in our DFT code, 2 runs (184 atoms): 781 to 945 s each on 16 vCPUs (AMD EPYC, Intel Xeon)."]}